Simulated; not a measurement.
{"pair": "Rh–Cs", "atomic_numbers": [45, 55], "series": ["Short-range repulsion between Rh and another atom", "Short-range repulsion between Cs and another atom"], "about": "The energy of two neutral atoms as they're pushed together, over that of the separate atoms in the same method. It sets how an ion scatters and slows in plasma etching, sputtering and implantation. Each value is that of the lowest electronic state found with the nuclei at rest. A real collision can be too fast to stay in that state, and can eject electrons, and in a solid the neighbours change the last few eV.", "method": "All-electron calculations in PySCF, spin-unrestricted, with scalar relativity (spin-free X2C), Gaussian nuclei, density fitting and no spin–orbit coupling. The basis is Dyall's uncontracted all-electron triple-zeta one, to which we added even-tempered diffuse functions, and d and f functions in its gaps. It has no counterpoise correction. Of the functionals, r²SCAN is the main one, and only ωB97M-V has a term for dispersion.", "search": "At each distance r²SCAN searched the spins and the numbers of filled σ, π, δ and φ orbitals, in the like double-zeta basis, with real orbitals and the symmetry C2v. It moved one electron at a time, tried the neighbouring distances' configurations and orbitals, and tried opposite spins on the two atoms. The other methods ranked up to twelve of its configurations within 2 eV of its lowest, in that basis. Its own lowest few and each of theirs were then run in the triple-zeta basis, where each method gives its lowest. They all start from r²SCAN's orbitals, so they can miss a state that it puts higher or lacks, as where Hartree–Fock would part the two spins further, or slide into another of the same symmetry. No solution's stability was tested, so one may be a saddle point, and too high. For each free atom, up to eight within 2 eV were run in every method. A d-block atom was also run from every high-spin filling of its s and d orbitals, and of their hybrids. Under about 100 eV, Hartree–Fock then made a like search of its own for the pair, and gives the lower of its two results. MP2 and CCSD(T) weren't run on that search's states.", "correlated_methods": "CCSD(T) is unrestricted MP2 in the triple-zeta basis, plus the difference between CCSD(T) and MP2 in the double-zeta one, without its highest empty orbitals. For the pair it's the lowest over the configurations that are lowest in r²SCAN, ωB97M-V or MP2. A run with an amplitude over 0.6 has broken down, and isn't counted, for the pair or for an atom. CCSD(T) also needs the same Hartree–Fock determinant in both bases. So under 100 eV it isn't given where a jump in the difference between their MP2 correlation energies suggests otherwise, as at about 0.2% of points. MP2 and CCSD(T) correlate the outer 36 of the 100 electrons, and are given only at distances where a gap still lies between those and the rest. In MP2 tests of four heavy pairs that freeze shallow shells, that raised the repulsion by up to 4% at 20 to 110 eV, and by up to 16% at a few eV.", "formulas": "ZBL, Kr–C and Molière aren't calculations of this pair. They're the general screened Coulomb formulas that simulators of sputtering and implantation use, with the last two on Firsov's screening length, as in SDTrimSP's manual (Mutzke et al., report IPP 2019-02).", "numerical_checks": "A sample of 89 pairs was searched again, about twice as widely. Atoms with open d shells are the hardest to search, and there is one such atom in 39 of those pairs, and two in 14. Of the sample's 1845 distances, the second search was over 0.05 eV lower at 5 (at worst by 0.08 eV, for Mg–La at 2.2 Å, or 4% of its energy of 2.11 eV), and the first at 4 (at worst by 0.12 eV, for Br–Zr at 2 Å, or 7.1% of its energy of -1.67 eV). At 24 test geometries of 12 pairs, a much finer grid, exact integrals on the same density, and dropping fewer nearly dependent functions each moved r²SCAN's repulsion by at most 0.004 eV, and at most 0.7%.", "lab_check": "This sort of pair hasn't been checked against measurements, which we have only for pairs of noble gases. Pairs of noble gases missed our check against 26 curves of 14 pairs, which were fitted to the scattering of fast beams between 1954 and 1974, and mostly come from one review (Leonas, Sov. Phys. Usp. 15, 266 (1973)). At the middles of those curves, from 0.4 to 78 eV, r²SCAN's closest approach is off by a mean 5.4% (the mark was 5%, the signed mean is +3.7% and the worst 13%), CCSD(T)'s by 5.4% and the ZBL formula's by 9.7%. In its changes between pairs, of a mean 0.61 Å, r²SCAN is off by 21% (the mark was a third), with the right sign in 219 of the 222 over 0.1 Å.", "doubts": ["Some of these results are doubtful; see the notes after them."], "free_atoms_in_r²SCAN": {"Rh": {"spin": 3, "highest_filled_level_eV": -4.94, "spin_in_other_methods": {"LDA": 1, "MP2": 1}}, "Cs": {"spin": 1, "highest_filled_level_eV": -2.32}}, "energies_eV": [{"distance_Å": 0.35, "r²SCAN": 9123.8, "LDA": 9097.7, "PBE0": 9118.3, "ωB97M-V": 9123.5, "Hartree–Fock": 9140.8, "MP2": 9134.5, "CCSD(T)": 9136.2, "ZBL": 9504.0, "Kr–C": 8779.5, "Molière": 9917.8}, {"distance_Å": 0.4, "r²SCAN": 6320.4, "LDA": 6299.4, "PBE0": 6317.0, "ωB97M-V": 6321.1, "Hartree–Fock": 6337.2, "MP2": 6330.4, "CCSD(T)": 6332.4, "ZBL": 6555.0, "Kr–C": 6014.0, "Molière": 7104.7}, {"distance_Å": 0.45, "r²SCAN": 4572.5, "LDA": 4554.4, "PBE0": 4570.4, "ωB97M-V": 4573.9, "Hartree–Fock": 4591.2, "MP2": 4581.6, "CCSD(T)": 4584.6, "ZBL": 4648.6, "Kr–C": 4230.1, "Molière": 5198.8}, {"distance_Å": 0.5, "r²SCAN": 3392.1, "LDA": 3375.1, "PBE0": 3390.5, "ωB97M-V": 3393.7, "Hartree–Fock": 3412.7, "MP2": 3399.8, "CCSD(T)": 3403.9, "ZBL": 3371.9, "Kr–C": 3041.2, "Molière": 3864.0}, {"distance_Å": 0.6, "r²SCAN": 1922.0, "LDA": 1908.3, "PBE0": 1921.1, "ωB97M-V": 1923.9, "Hartree–Fock": 1941.5, "MP2": 1927.5, "CCSD(T)": 1930.6, "ZBL": 1869.8, "Kr–C": 1656.4, "Molière": 2206.4}, {"distance_Å": 0.7, "r²SCAN": 1112.2, "LDA": 1101.7, "PBE0": 1112.3, "ωB97M-V": 1114.6, "Hartree–Fock": 1128.7, "MP2": 1114.9, "CCSD(T)": 1118.7, "ZBL": 1092.9, "Kr–C": 951.4, "Molière": 1299.3}, {"distance_Å": 0.8, "r²SCAN": 680.0, "LDA": 671.9, "PBE0": 680.2, "ωB97M-V": 681.9, "Hartree–Fock": 693.4, "MP2": 682.6, "CCSD(T)": 685.1, "ZBL": 664.4, "Kr–C": 567.9, "Molière": 781.7}, {"distance_Å": 0.9, "r²SCAN": 432.3, "LDA": 425.5, "PBE0": 432.7, "ωB97M-V": 434.1, "Hartree–Fock": 444.7, "MP2": 434.1, "CCSD(T)": 436.4, "ZBL": 416.6, "Kr–C": 348.5, "Molière": 477.9}, {"distance_Å": 1.0, "r²SCAN": 272.9, "LDA": 267.4, "PBE0": 273.3, "ωB97M-V": 274.4, "Hartree–Fock": 284.5, "MP2": 273.0, "CCSD(T)": 276.0, "ZBL": 268.1, "Kr–C": 218.4, "Molière": 295.8}, {"distance_Å": 1.1, "r²SCAN": 171.3, "LDA": 166.8, "PBE0": 171.6, "ωB97M-V": 172.4, "Hartree–Fock": 180.6, "MP2": 171.2, "CCSD(T)": 173.5, "ZBL": 176.4, "Kr–C": 139.0, "Molière": 185.0}, {"distance_Å": 1.2, "r²SCAN": 107.3, "LDA": 103.7, "PBE0": 107.6, "ωB97M-V": 108.2, "Hartree–Fock": 115.0, "MP2": 107.0, "CCSD(T)": 108.9, "ZBL": 118.5, "Kr–C": 89.5, "Molière": 116.6}, {"distance_Å": 1.3, "r²SCAN": 67.14, "LDA": 64.07, "PBE0": 67.38, "ωB97M-V": 67.78, "Hartree–Fock": 73.74, "MP2": 66.49, "CCSD(T)": 68.26, "ZBL": 81.06, "Kr–C": 58.17, "Molière": 74.07}, {"distance_Å": 1.4, "r²SCAN": 41.7, "LDA": 39.0, "PBE0": 41.91, "ωB97M-V": 42.18, "Hartree–Fock": 47.63, "MP2": 40.81, "CCSD(T)": 42.51, "ZBL": 56.39, "Kr–C": 38.09, "Molière": 47.31}, {"distance_Å": 1.5, "r²SCAN": 25.43, "LDA": 22.99, "PBE0": 25.61, "ωB97M-V": 25.78, "Hartree–Fock": 30.93, "MP2": 24.34, "CCSD(T)": 26.02, "ZBL": 39.83, "Kr–C": 25.09, "Molière": 30.37}, {"distance_Å": 1.6, "r²SCAN": 14.93, "LDA": 12.68, "PBE0": 15.11, "ωB97M-V": 15.2, "Hartree–Fock": 20.14, "MP2": 13.7, "CCSD(T)": 15.37, "ZBL": 28.52, "Kr–C": 16.61, "Molière": 19.59}, {"distance_Å": 1.8, "r²SCAN": 3.886, "LDA": 1.905, "PBE0": 4.055, "ωB97M-V": 4.012, "Hartree–Fock": 8.723, "MP2": 2.468, "CCSD(T)": 4.121, "ZBL": 15.16, "Kr–C": 7.372, "Molière": 8.238}, {"distance_Å": 2.0, "r²SCAN": -0.31, "LDA": -2.113, "PBE0": -0.141, "ωB97M-V": -0.298, "Hartree–Fock": 4.284, "MP2": -1.836, "CCSD(T)": -0.212, "ZBL": 8.378, "Kr–C": 3.315, "Molière": 3.508}, {"distance_Å": 2.2, "r²SCAN": -1.51, "LDA": -3.193, "PBE0": -1.347, "ωB97M-V": -1.598, "Hartree–Fock": 2.309, "MP2": -3.095, "CCSD(T)": -1.517, "ZBL": 4.771, "Kr–C": 1.506, "Molière": 1.509}], "closest_approach": {"about": "The turning point of a head-on collision with that energy in the centre-of-mass frame, by interpolating each method's energies.", "values": [{"energy_eV": 1, "distance_Å": {"r²SCAN": 1.909, "LDA": 1.831, "PBE0": 1.918, "ωB97M-V": 1.912, "MP2": 1.848, "CCSD(T)": 1.917, "ZBL": 2.795, "Kr–C": 2.305, "Molière": 2.298}, "formulas'_errors_in_%_of_r²SCAN's_distance": {"ZBL": 46.4, "Kr–C": 20.7, "Molière": 20.4}, "of_the_methods_but_Hartree–Fock": {"spread_in_%_of_r²SCAN's_distance": 4.6, "against_ZBL": "all stop the atoms closer together"}}, {"energy_eV": 3, "distance_Å": {"r²SCAN": 1.828, "LDA": 1.767, "PBE0": 1.834, "ωB97M-V": 1.832, "Hartree–Fock": 2.112, "MP2": 1.784, "CCSD(T)": 1.835, "ZBL": 2.371, "Kr–C": 2.025, "Molière": 2.037}, "formulas'_errors_in_%_of_r²SCAN's_distance": {"ZBL": 29.7, "Kr–C": 10.8, "Molière": 11.4}, "of_the_methods_but_Hartree–Fock": {"spread_in_%_of_r²SCAN's_distance": 3.7, "against_ZBL": "all stop the atoms closer together"}}, {"energy_eV": 10, "distance_Å": {"r²SCAN": 1.667, "LDA": 1.635, "PBE0": 1.67, "ωB97M-V": 1.671, "Hartree–Fock": 1.765, "MP2": 1.648, "CCSD(T)": 1.673, "ZBL": 1.939, "Kr–C": 1.725, "Molière": 1.755}, "formulas'_errors_in_%_of_r²SCAN's_distance": {"ZBL": 16.3, "Kr–C": 3.4, "Molière": 5.3}, "of_the_methods_but_Hartree–Fock": {"spread_in_%_of_r²SCAN's_distance": 2.3, "against_ZBL": "all stop the atoms closer together"}}, {"energy_eV": 30, "distance_Å": {"r²SCAN": 1.467, "LDA": 1.451, "PBE0": 1.468, "ωB97M-V": 1.47, "Hartree–Fock": 1.507, "MP2": 1.46, "CCSD(T)": 1.472, "ZBL": 1.585, "Kr–C": 1.457, "Molière": 1.503}, "formulas'_errors_in_%_of_r²SCAN's_distance": {"ZBL": 8.0, "Kr–C": -0.7, "Molière": 2.4}, "of_the_methods_but_Hartree–Fock": {"spread_in_%_of_r²SCAN's_distance": 1.4, "against_ZBL": "all stop the atoms closer together"}}, {"energy_eV": 100, "distance_Å": {"r²SCAN": 1.215, "LDA": 1.208, "PBE0": 1.216, "ωB97M-V": 1.217, "Hartree–Fock": 1.231, "MP2": 1.214, "CCSD(T)": 1.218, "ZBL": 1.244, "Kr–C": 1.175, "Molière": 1.234}, "formulas'_errors_in_%_of_r²SCAN's_distance": {"ZBL": 2.4, "Kr–C": -3.3, "Molière": 1.5}, "of_the_methods_but_Hartree–Fock": {"spread_in_%_of_r²SCAN's_distance": 0.9, "against_ZBL": "all stop the atoms closer together"}}, {"energy_eV": 300, "distance_Å": {"r²SCAN": 0.98, "LDA": 0.975, "PBE0": 0.98, "ωB97M-V": 0.981, "Hartree–Fock": 0.988, "MP2": 0.98, "CCSD(T)": 0.982, "ZBL": 0.974, "Kr–C": 0.932, "Molière": 0.997}, "formulas'_errors_in_%_of_r²SCAN's_distance": {"ZBL": -0.6, "Kr–C": -4.9, "Molière": 1.8}, "of_the_methods_but_Hartree–Fock": {"spread_in_%_of_r²SCAN's_distance": 0.7, "against_ZBL": "all stop the atoms farther apart"}}, {"energy_eV": 1000, "distance_Å": {"r²SCAN": 0.721, "LDA": 0.719, "PBE0": 0.721, "ωB97M-V": 0.721, "Hartree–Fock": 0.724, "MP2": 0.721, "CCSD(T)": 0.722, "ZBL": 0.717, "Kr–C": 0.691, "Molière": 0.751}, "formulas'_errors_in_%_of_r²SCAN's_distance": {"ZBL": -0.5, "Kr–C": -4.2, "Molière": 4.2}, "of_the_methods_but_Hartree–Fock": {"spread_in_%_of_r²SCAN's_distance": 0.4, "against_ZBL": "all stop the atoms farther apart"}}, {"energy_eV": 3000, "distance_Å": {"r²SCAN": 0.521, "LDA": 0.52, "PBE0": 0.521, "ωB97M-V": 0.521, "Hartree–Fock": 0.522, "MP2": 0.521, "CCSD(T)": 0.522, "ZBL": 0.519, "Kr–C": 0.502, "Molière": 0.544}, "formulas'_errors_in_%_of_r²SCAN's_distance": {"ZBL": -0.4, "Kr–C": -3.6, "Molière": 4.5}, "of_the_methods_but_Hartree–Fock": {"spread_in_%_of_r²SCAN's_distance": 0.3, "against_ZBL": "all stop the atoms farther apart"}}]}, "momentum_transfer_cross_section": {"about": "The classical scattering integral of 1 − cos θ over the impact area, at that energy in the centre-of-mass frame, by our own quadrature. A calculated curve counts only where it's positive, so the pair's attraction is left out. The nuclear stopping is the energy that the moving atom loses to one at rest, integrated over the impact area, and so is that area times half its loss in a head-on collision. It's for the elements' mean masses, and leaves out electronic stopping.", "values": [{"energy_eV": 100, "area_Å²": {"r²SCAN": 5.25, "LDA": 5.19, "PBE0": 5.26, "ωB97M-V": 5.27, "MP2": 5.25, "CCSD(T)": 5.28, "ZBL": 5.61, "Kr–C": 4.94, "Molière": 5.38}, "formulas'_errors_in_%_of_r²SCAN's_area": {"ZBL": 6.8, "Kr–C": -6.0, "Molière": 2.3}, "nuclear_stopping": {"Rh on Cs": {"energy_in_the_laboratory_eV": 177, "eV_Å²": {"r²SCAN": 458.0, "ZBL": 490.0}}, "Cs on Rh": {"energy_in_the_laboratory_eV": 229, "eV_Å²": {"r²SCAN": 592.0, "ZBL": 633.0}}}}, {"energy_eV": 300, "area_Å²": {"r²SCAN": 3.51, "LDA": 3.48, "PBE0": 3.51, "ωB97M-V": 3.52, "MP2": 3.52, "CCSD(T)": 3.53, "ZBL": 3.51, "Kr–C": 3.19, "Molière": 3.6}, "formulas'_errors_in_%_of_r²SCAN's_area": {"ZBL": -0.2, "Kr–C": -9.1, "Molière": 2.6}, "nuclear_stopping": {"Rh on Cs": {"energy_in_the_laboratory_eV": 532, "eV_Å²": {"r²SCAN": 920.0, "ZBL": 918.0}}, "Cs on Rh": {"energy_in_the_laboratory_eV": 687, "eV_Å²": {"r²SCAN": 1190.0, "ZBL": 1190.0}}}}, {"energy_eV": 1000, "area_Å²": {"r²SCAN": 2.01, "LDA": 1.99, "PBE0": 2.01, "ωB97M-V": 2.01, "MP2": 2.01, "CCSD(T)": 2.01, "ZBL": 1.96, "Kr–C": 1.82, "Molière": 2.13}, "formulas'_errors_in_%_of_r²SCAN's_area": {"ZBL": -2.1, "Kr–C": -9.4, "Molière": 6.2}, "nuclear_stopping": {"Rh on Cs": {"energy_in_the_laboratory_eV": 1774, "eV_Å²": {"r²SCAN": 1750.0, "ZBL": 1710.0}}, "Cs on Rh": {"energy_in_the_laboratory_eV": 2292, "eV_Å²": {"r²SCAN": 2260.0, "ZBL": 2210.0}}}}, {"energy_eV": 3000, "area_Å²": {"r²SCAN": 1.09, "LDA": 1.08, "PBE0": 1.09, "ωB97M-V": 1.09, "MP2": 1.09, "CCSD(T)": 1.09, "ZBL": 1.07, "Kr–C": 0.998, "Molière": 1.18}, "formulas'_errors_in_%_of_r²SCAN's_area": {"ZBL": -1.7, "Kr–C": -8.2, "Molière": 8.8}, "nuclear_stopping": {"Rh on Cs": {"energy_in_the_laboratory_eV": 5323, "eV_Å²": {"r²SCAN": 2850.0, "ZBL": 2800.0}}, "Cs on Rh": {"energy_in_the_laboratory_eV": 6875, "eV_Å²": {"r²SCAN": 3680.0, "ZBL": 3610.0}}}}]}, "electronic_states": {"about": "In r²SCAN. The screening is the energy as a share of the bare nuclei's repulsion. The spin is the excess of electrons with one spin over those with the other, or 2S. Where S² is well over S(S + 1), the determinant mixes several spin states, and its spin needn't be the true ground state's. Other methods' spins are given where their lowest configuration's differs. A dipole is positive if the second atom's end is. The next configuration's energy is over the lowest's, and is given only where one that was run lies within 1 eV. It has to differ in its numbers of σ, π, δ or φ electrons, or of doubly filled orbitals.", "values": [{"distance_Å": 0.35, "screening": 0.0896, "electrons": "36 σ, 40 π, 20 δ, 4 φ", "spin": 0, "S²": 0.0, "highest_filled_level_eV": -5.03, "dipole_D": -4.34, "starts_tried": 8}, {"distance_Å": 0.4, "screening": 0.0709, "electrons": "36 σ, 40 π, 20 δ, 4 φ", "spin": 0, "S²": 0.0, "highest_filled_level_eV": -4.97, "dipole_D": -4.72, "starts_tried": 8}, {"distance_Å": 0.45, "screening": 0.0577, "electrons": "36 σ, 40 π, 20 δ, 4 φ", "spin": 0, "S²": 0.0, "highest_filled_level_eV": -5.08, "dipole_D": -4.59, "starts_tried": 10}, {"distance_Å": 0.5, "screening": 0.0476, "electrons": "36 σ, 40 π, 20 δ, 4 φ", "spin": 0, "S²": 0.0, "highest_filled_level_eV": -2.66, "dipole_D": -3.59, "spin_in_other_methods": {"Hartree–Fock": 2}, "next_configuration_eV": 0.86, "starts_tried": 20}, {"distance_Å": 0.6, "screening": 0.0324, "electrons": "38 σ, 41 π, 20 δ, 1 φ", "spin": 2, "S²": 2.01, "highest_filled_level_eV": -4.96, "dipole_D": 0.58, "spin_in_other_methods": {"Hartree–Fock": 4}, "next_configuration_eV": 0.33, "starts_tried": 29}, {"distance_Å": 0.7, "screening": 0.0218, "electrons": "38 σ, 44 π, 18 δ", "spin": 0, "S²": 1.01, "highest_filled_level_eV": -3.15, "dipole_D": 0.66, "spin_in_other_methods": {"LDA": 2, "PBE0": 2, "ωB97M-V": 2, "Hartree–Fock": 2, "CCSD(T)": 2}, "next_configuration_eV": 0.38, "starts_tried": 26}, {"distance_Å": 0.8, "screening": 0.0153, "electrons": "39 σ, 45 π, 16 δ", "spin": 2, "S²": 2.01, "highest_filled_level_eV": -2.54, "dipole_D": 2.23, "next_configuration_eV": 0.29, "starts_tried": 19}, {"distance_Å": 0.9, "screening": 0.0109, "electrons": "40 σ, 44 π, 16 δ", "spin": 0, "S²": 0.43, "highest_filled_level_eV": -2.01, "dipole_D": -1.5, "spin_in_other_methods": {"Hartree–Fock": 2}, "next_configuration_eV": 0.23, "starts_tried": 15}, {"distance_Å": 1.0, "screening": 0.00766, "electrons": "40 σ, 44 π, 16 δ", "spin": 0, "S²": 0.0, "highest_filled_level_eV": -3.48, "dipole_D": 1.81, "starts_tried": 8}, {"distance_Å": 1.1, "screening": 0.00529, "electrons": "40 σ, 44 π, 16 δ", "spin": 0, "S²": 0.0, "highest_filled_level_eV": -4.54, "dipole_D": 0.85, "starts_tried": 6}, {"distance_Å": 1.2, "screening": 0.00361, "electrons": "40 σ, 44 π, 16 δ", "spin": 0, "S²": 0.0, "highest_filled_level_eV": -5.65, "dipole_D": -0.24, "starts_tried": 5}, {"distance_Å": 1.3, "screening": 0.00245, "electrons": "40 σ, 44 π, 16 δ", "spin": 0, "S²": 0.0, "highest_filled_level_eV": -6.24, "dipole_D": -0.75, "starts_tried": 5}, {"distance_Å": 1.4, "screening": 0.00164, "electrons": "40 σ, 44 π, 16 δ", "spin": 0, "S²": 0.0, "highest_filled_level_eV": -5.89, "dipole_D": -0.83, "starts_tried": 5}, {"distance_Å": 1.5, "screening": 0.00107, "electrons": "40 σ, 44 π, 16 δ", "spin": 0, "S²": 0.0, "highest_filled_level_eV": -5.62, "dipole_D": -0.66, "starts_tried": 5}, {"distance_Å": 1.6, "screening": 0.00067, "electrons": "40 σ, 44 π, 16 δ", "spin": 0, "S²": 0.0, "highest_filled_level_eV": -5.2, "dipole_D": -0.31, "starts_tried": 10}, {"distance_Å": 1.8, "screening": 0.000196, "electrons": "40 σ, 44 π, 16 δ", "spin": 0, "S²": 0.0, "highest_filled_level_eV": -4.1, "dipole_D": 0.71, "starts_tried": 12}, {"distance_Å": 2.0, "screening": -1.74e-05, "electrons": "40 σ, 44 π, 16 δ", "spin": 0, "S²": 0.0, "highest_filled_level_eV": -3.34, "dipole_D": 1.88, "starts_tried": 14}, {"distance_Å": 2.2, "screening": -9.32e-05, "electrons": "40 σ, 44 π, 16 δ", "spin": 0, "S²": 0.0, "highest_filled_level_eV": -2.78, "dipole_D": 3.03, "spin_in_other_methods": {"Hartree–Fock": 2}, "next_configuration_eV": 0.6, "starts_tried": 14}]}, "convergence_with_the_basis": [{"distance_Å": 0.5, "r²SCAN_eV": {"double_zeta": 3442.0, "triple_zeta": 3392.1, "quadruple_zeta": 3371.0}, "triple_over_quadruple_in_%": 0.6}, {"distance_Å": 1.0, "r²SCAN_eV": {"double_zeta": 279.5, "triple_zeta": 272.9, "quadruple_zeta": 271.7}, "triple_over_quadruple_in_%": 0.5}, {"distance_Å": 1.5, "r²SCAN_eV": {"double_zeta": 26.24, "triple_zeta": 25.43, "quadruple_zeta": 25.22}, "triple_over_quadruple_in_%": 0.8}, {"distance_Å": 1.8, "r²SCAN_eV": {"double_zeta": 4.185, "triple_zeta": 3.886, "quadruple_zeta": 3.797}, "triple_over_quadruple_in_%": 2.3}], "against_VASP": {"about": "How close VASP's PAW files can come. These are other runs than those above: r²SCAN without spin and with Fermi smearing of 0.3 eV, for the pair and its atoms, so that both codes treat spin and occupations alike. The values are free energies. VASP had its PBE-made files, a cubic box of 11 Å and the stated cutoff. Its error is against PySCF with all electrons, and includes those of its frozen cores, its overlapping spheres, its cutoff and its box, and that of PySCF's basis. The box's reached 3.5% in tests with Cs, at 3 eV. VASP's error is given as a percentage only where the all-electron repulsion is over 3 eV. A null is a run that didn't converge or finish, as VASP's may not where its spheres overlap far.", "values": [{"distance_Å": 1.1, "all_electrons_eV": 171.2, "VASP_eV": {"Rh and Cs_sv at 400 eV": 149.6, "Rh_pv and Cs_sv at 400 eV": 191.6, "Rh_sv_GW and Cs_sv_GW at 900 eV": 194.8}, "error_in_%": {"Rh and Cs_sv at 400 eV": -12.6, "Rh_pv and Cs_sv at 400 eV": 11.9, "Rh_sv_GW and Cs_sv_GW at 900 eV": 13.8}}, {"distance_Å": 1.2, "all_electrons_eV": 107.3, "VASP_eV": {"Rh and Cs_sv at 400 eV": 104.6, "Rh_pv and Cs_sv at 400 eV": 127.2, "Rh_sv_GW and Cs_sv_GW at 900 eV": 134.6}, "error_in_%": {"Rh and Cs_sv at 400 eV": -2.4, "Rh_pv and Cs_sv at 400 eV": 18.6, "Rh_sv_GW and Cs_sv_GW at 900 eV": 25.5}}, {"distance_Å": 1.3, "all_electrons_eV": 67.06, "VASP_eV": {"Rh and Cs_sv at 400 eV": 71.92, "Rh_pv and Cs_sv at 400 eV": 83.02, "Rh_sv_GW and Cs_sv_GW at 900 eV": 90.94}, "error_in_%": {"Rh and Cs_sv at 400 eV": 7.2, "Rh_pv and Cs_sv at 400 eV": 23.8, "Rh_sv_GW and Cs_sv_GW at 900 eV": 35.6}}, {"distance_Å": 1.4, "all_electrons_eV": 41.62, "VASP_eV": {"Rh and Cs_sv at 400 eV": 48.09, "Rh_pv and Cs_sv at 400 eV": 52.88, "Rh_sv_GW and Cs_sv_GW at 900 eV": 58.18}, "error_in_%": {"Rh and Cs_sv at 400 eV": 15.5, "Rh_pv and Cs_sv at 400 eV": 27.0, "Rh_sv_GW and Cs_sv_GW at 900 eV": 39.8}}, {"distance_Å": 1.5, "all_electrons_eV": 25.35, "VASP_eV": {"Rh and Cs_sv at 400 eV": 30.99, "Rh_pv and Cs_sv at 400 eV": 32.63, "Rh_sv_GW and Cs_sv_GW at 900 eV": 34.66}, "error_in_%": {"Rh and Cs_sv at 400 eV": 22.3, "Rh_pv and Cs_sv at 400 eV": 28.7, "Rh_sv_GW and Cs_sv_GW at 900 eV": 36.7}}, {"distance_Å": 1.6, "all_electrons_eV": 14.85, "VASP_eV": {"Rh and Cs_sv at 400 eV": 19.06, "Rh_pv and Cs_sv at 400 eV": 19.35, "Rh_sv_GW and Cs_sv_GW at 900 eV": 19.22}, "error_in_%": {"Rh and Cs_sv at 400 eV": 28.3, "Rh_pv and Cs_sv at 400 eV": 30.3, "Rh_sv_GW and Cs_sv_GW at 900 eV": 29.4}}, {"distance_Å": 1.8, "all_electrons_eV": 3.787, "VASP_eV": {"Rh and Cs_sv at 400 eV": 5.803, "Rh_pv and Cs_sv at 400 eV": 5.568, "Rh_sv_GW and Cs_sv_GW at 900 eV": 4.547}, "error_in_%": {"Rh and Cs_sv at 400 eV": 53.2, "Rh_pv and Cs_sv at 400 eV": 47.0, "Rh_sv_GW and Cs_sv_GW at 900 eV": 20.0}}, {"distance_Å": 2.0, "all_electrons_eV": -0.468, "VASP_eV": {"Rh and Cs_sv at 400 eV": 0.519, "Rh_pv and Cs_sv at 400 eV": 0.395, "Rh_sv_GW and Cs_sv_GW at 900 eV": -0.177}}, {"distance_Å": 2.2, "all_electrons_eV": -1.795, "VASP_eV": {"Rh and Cs_sv at 400 eV": -1.286, "Rh_pv and Cs_sv at 400 eV": -1.327, "Rh_sv_GW and Cs_sv_GW at 900 eV": -1.652}}, {"distance_Å": 2.4, "all_electrons_eV": -2.003, "VASP_eV": {"Rh and Cs_sv at 400 eV": -1.723, "Rh_pv and Cs_sv at 400 eV": -1.732, "Rh_sv_GW and Cs_sv_GW at 900 eV": -1.91}}]}, "notes_on_the_results": {"doubts": ["At 0.9 Å a coupled-cluster amplitude is over 0.25, so one determinant describes the pair poorly, and MP2 and CCSD(T) are less sure there.", "At 1.6, 1.8, 2, 2.2 Å MP2 is over 1.5 eV and over 10% from CCSD(T), so its second order isn't enough there."]}, "run_times": ["a free atom's levels in PySCF, in r²SCAN and then Hartree–Fock, to choose its frozen core, 2 runs (1 atoms): 6 to 23 s each on 16 vCPUs (AMD EPYC).", "all-electron runs of a free atom in PySCF: a search of its configurations in r²SCAN, and then LDA, PBE0, ωB97M-V, Hartree–Fock, MP2 and CCSD(T), 2 runs (1 atoms): 116 to 159 s each on 16 vCPUs (AMD EPYC, Intel Xeon).", "all-electron runs of the pair at each distance in PySCF: a search of its configurations in r²SCAN, and then LDA, PBE0, ωB97M-V, Hartree–Fock, MP2 and CCSD(T) (2 atoms): 6,212 s on 32 vCPUs (AMD EPYC).", "a search of the pair's configurations, in all-electron Hartree–Fock in PySCF (2 atoms): 2,722 s on 16 vCPUs (AMD EPYC).", "all-electron runs of a free atom in PySCF, from each high-spin filling of its s and d orbitals: r²SCAN, LDA, PBE0, ωB97M-V, Hartree–Fock, MP2 and CCSD(T) (1 atoms): 159 s on 16 vCPUs (AMD EPYC).", "all-electron r²SCAN single points without spin in PySCF, of the pair and its atoms (2 atoms): 207 s on 16 vCPUs (AMD EPYC)."]}